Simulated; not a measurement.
{"formula": "Ca5Ga2Ge", "space_group": "I4/mcm", "property": "magnetic ground state among collinear orders", "method": {"name": "r²SCAN", "program": "dft", "known_error": "On metals with no moment on V to Ni or in an f shell in our tests, it told rightly whether a magnet has a net moment or is an antiferromagnet in 4 of 7, gave moments to 7 of 18 that have no magnetic order, and made weak magnets' moments several times too large. Its competing phases and elements may have used any of our builds. Put on one zero, their energies agreed within 0.13 meV per atom in nine of ten, but about one magnetic run in fifty ended in another state."}, "notes": ["The moments are spins alone, and a site's is that within a sphere whose radius is about 0.4 of its atom's shortest bond.", "A label such as Ca2 counts that element's sites, in the structure's order.", "The polarisation is averaged over about 0.1 eV."], "caution": "Some of these results are doubtful; see the notes after them.", "structure": {"cell": {"a": 7.86, "c": 14.657}, "sites": [["Ca", "4c", 0, 0, 0], ["Ca", "16l", 0.179, 0.679, 0.1434], ["Ga", "8h", 0.3897, 0.8897, 0], ["Ge", "4a", 0, 0, 0.25]], "relaxed_in": "r²SCAN", "starting_structure": "a calculated one from the Alexandria database"}, "values": {"magnetic_order": "ferromagnetic", "kind_of_order_is_decided_in_this_method": false, "net_moment_μB_per_formula_unit": 0.64, "magnetisation_T": 0.033, "site_moments_μB": {"Ca2": 0.04}, "spin_polarisation_at_fermi_level_percent": 18, "list_of_orders": [{"order": "parallel spins", "energy_meV_per_magnetic_atom": 0}, {"order": "no moments", "energy_meV_per_magnetic_atom": 4.7}]}, "ground_state": {"method": "r²SCAN", "program": "dft", "energy_above_hull_meV_per_atom": 44}, "notes_on_the_results": {"notes": ["By their coarse meshes of k-points, the list's energies can be several meV off.", "The magnetic order is undecided, since the lowest states are too close to rank with confidence. One of them has no moments, and the values are for another. DFT often gives a metal weak moments that the real one lacks, so this one's may not be real.", "No state is clearly lower than this one, of those found from seven collinear starts. The list's distances and energies, per magnetic atom, are from rougher runs with fewer k-points, on the structure relaxed from parallel spins. With the full k-points, and relaxed only where that promised a gain, the best other state lies 3.0 meV per magnetic atom higher. Most of the moment lies outside the spheres of the atoms that count as magnetic, so these energies aren't couplings between those atoms' spins. One rougher run, whose opposed spins are slight within the atomic spheres, ended 1.3 meV per magnetic atom above parallel spins, and isn't counted among the other states. The atoms that count as magnetic here are 4/5 of the Ca and all of the Ge."]}}